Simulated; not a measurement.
{"material": "amorphous Zr₀.₆Al₀.₄O₁.₈ on Ge", "family": "amorphous insulators on silicon, germanium and other cubic channels", "design": {"channel": "Ge", "host": "Zr", "guest": "Al", "share": 0.4, "nitrogen": 0}, "what": "one periodic stack of amorphous Zr₀.₆Al₀.₄O₁.₈ and Ge(001), with two interfaces", "formula": "Al18Zr27Ge88O97", "method": "A stack is periodic, with two abrupt interfaces on Ge(001), and has no native oxide, interlayer, hydrogen or fixed charge. The insulator has just enough extra anions to take the electrons of the faces' cut bonds. The insulator was melted and quenched between the faces by the learned potential PET-MAD, with every mass set to 25 u, under restraints that keep the channel whole, its back bonds free of anions, the anions apart and the film unpolarised. Then r²SCAN relaxed it for up to about eight steps at one k-point, with the channel's inner planes held, and lined up the two sides by the potentials at their atoms. The insulator's edges are medians over 6 cells of the glass alone, which PET-MAD quenched and r²SCAN relaxed. They are from PBE0 with 1/ε∞ of exact exchange, in one snapshot of PET-MAD's zero-point and 300 K vibrations. The channel's edges are HSE06's at r²SCAN's lattice, with the valence edge raised as spin–orbit coupling raises r²SCAN's. The code is our DFT code, but for the channel's lattice and spin–orbit shift and the glass's ε∞, which are VASP's.", "check_against_measurements": {"summary": "This method failed its check, against internal photoemission from one group on 12 channels and photoemission from seven groups on silicon. Between channels, a change in the insulator's conduction edge over the channel's valence edge was 0.68 eV off (root mean square), where 0.5 was allowed and predicting no change gives 0.70. A change of insulator was 0.69 eV off for electrons, against 0.64, and 0.87 for holes, against 0.92. Without silica, both were about twice as far off as predicting no change. Against internal photoemission, the conduction edges of insulators other than silica lay 0.5 eV too low on silicon, on average, and 0.5 eV too high on germanium. Barriers for holes were 0.7 eV too high on average, and Al₂O₃'s and HfO₂'s on silicon 0.9 to 2.3 eV too high. Nine of the alloy channels weren't compared, SiGe among them. The channel's gap, which the barrier for electrons subtracts, is unchecked, as are the density, the permittivity and the bonds.", "properties": {}}, "caveats": ["The potential feels no long-range field, and it sets where the ions near the interface end up, and so the interface's dipole. Melting eight pairs again in r²SCAN moved their mean barriers by up to 0.7 eV, and the standard errors leave that out.", "A stack has a gap if r²SCAN gives it over 0.3 eV at its one k-point. The others are averaged in, and the mean is unsound if they are the majority.", "By our own rule, a cell is partly crystallised if its cations' strongest Bragg peak is over half a perfect crystal's. Glassy ones have 0.15 to 0.4 of it, and some lie between.", "The hybrid's gaps of these glasses can miss those of real films by about 2 eV either way. Silica's is 9.9 eV against a measured 8.9 (Afanas'ev and Stesmans, 2000)."], "this_stack": {"electron_barrier_ev": 2.414, "hole_barrier_ev": 3.048, "r2scan_gap_at_one_k_point_ev": 0.659}, "mean_of_all_stacks": {"electron_barrier_ev": 2.466, "hole_barrier_ev": 2.996, "percent_with_a_gap": 80.0}, "partly_crystallised": false, "strongest_bragg_peak_of_the_cations": 0.203, "mean_atom_of_the_channel_faces": {"bonds_to_insulator_anions": 2.062, "bonds_to_insulator_cations": 0.062, "bonds_along_the_face": 0.0, "share_with_under_four_bonds": 0.0}, "largest_force_left_ev_angstrom": 0.056, "quench_ps": 13.8, "structure_from_learned_potential": {"lattice_angstrom": [[11.361, 0.0, 0.0], [0.0, 11.361, 0.0], [0.0, 0.0, 30.651]], "sites_fractional": [["Ge", 0.0399, 0.0106, 0.4618], ["Ge", 0.2439, 0.2249, 0.4743], ["Ge", 0.0261, 0.532, 0.4631], ["Ge", 0.2492, 0.7196, 0.4694], ["Ge", 0.5283, 0.0406, 0.4534], ["Ge", 0.7514, 0.2417, 0.4606], ["Ge", 0.5442, 0.5046, 0.4836], ["Ge", 0.7434, 0.7258, 0.4655], ["Ge", 0.1358, 0.3743, 0.4248], ["Ge", 0.3774, 0.1456, 0.4146], ["Ge", 0.1502, 0.8684, 0.4187], ["Ge", 0.3924, 0.6086, 0.4247], ["Ge", 0.6311, 0.3854, 0.4192], ["Ge", 0.8882, 0.1176, 0.4184], ["Ge", 0.6332, 0.8737, 0.4191], ["Ge", 0.8888, 0.6365, 0.4156], ["Ge", 0.0062, 0.2549, 0.3739], ["Ge", 0.2586, 0.0047, 0.3714], ["Ge", 0.0106, 0.7613, 0.3707], ["Ge", 0.2567, 0.498, 0.3747], ["Ge", 0.5077, 0.2634, 0.37], ["Ge", 0.7552, 0.9989, 0.3717], ["Ge", 0.4998, 0.7489, 0.3742], ["Ge", 0.7575, 0.5067, 0.372], ["Ge", 0.125, 0.125, 0.3243], ["Ge", 0.375, 0.375, 0.3243], ["Ge", 0.125, 0.625, 0.3243], ["Ge", 0.375, 0.875, 0.3243], ["Ge", 0.625, 0.125, 0.3243], ["Ge", 0.875, 0.375, 0.3243], ["Ge", 0.625, 0.625, 0.3243], ["Ge", 0.875, 0.875, 0.3243], ["Ge", 0.0, 0.0, 0.278], ["Ge", 0.25, 0.25, 0.278], ["Ge", 0.0, 0.5, 0.278], ["Ge", 0.25, 0.75, 0.278], ["Ge", 0.5, 0.0, 0.278], ["Ge", 0.75, 0.25, 0.278], ["Ge", 0.5, 0.5, 0.278], ["Ge", 0.75, 0.75, 0.278], ["Ge", 0.125, 0.375, 0.2317], ["Ge", 0.375, 0.125, 0.2317], ["Ge", 0.125, 0.875, 0.2317], ["Ge", 0.375, 0.625, 0.2317], ["Ge", 0.625, 0.375, 0.2317], ["Ge", 0.875, 0.125, 0.2317], ["Ge", 0.625, 0.875, 0.2317], ["Ge", 0.875, 0.625, 0.2317], ["Ge", 0.0, 0.25, 0.1853], ["Ge", 0.25, 0.0, 0.1853], ["Ge", 0.0, 0.75, 0.1853], ["Ge", 0.25, 0.5, 0.1853], ["Ge", 0.5, 0.25, 0.1853], ["Ge", 0.75, 0.0, 0.1853], ["Ge", 0.5, 0.75, 0.1853], ["Ge", 0.75, 0.5, 0.1853], ["Ge", 0.125, 0.125, 0.139], ["Ge", 0.375, 0.375, 0.139], ["Ge", 0.125, 0.625, 0.139], ["Ge", 0.375, 0.875, 0.139], ["Ge", 0.625, 0.125, 0.139], ["Ge", 0.875, 0.375, 0.139], ["Ge", 0.625, 0.625, 0.139], ["Ge", 0.875, 0.875, 0.139], ["Ge", 0.0003, 0.9973, 0.0927], ["Ge", 0.243, 0.2561, 0.0961], ["Ge", 0.9977, 0.5, 0.0934], ["Ge", 0.2507, 0.7489, 0.0884], ["Ge", 0.4976, 0.0041, 0.0924], ["Ge", 0.7472, 0.2525, 0.0893], ["Ge", 0.4918, 0.5111, 0.0924], ["Ge", 0.7463, 0.753, 0.0928], ["Ge", 0.117, 0.3713, 0.0486], ["Ge", 0.364, 0.1328, 0.0524], ["Ge", 0.1187, 0.8717, 0.0434], ["Ge", 0.3746, 0.6274, 0.0377], ["Ge", 0.6131, 0.3883, 0.0471], ["Ge", 0.8787, 0.1196, 0.0456], ["Ge", 0.6248, 0.8831, 0.0461], ["Ge", 0.8699, 0.6202, 0.0491], ["Ge", 0.0259, 0.2225, 0.0015], ["Ge", 0.2355, 0.0195, 0.0052], ["Ge", 0.9734, 0.7518, 0.9994], ["Ge", 0.2444, 0.4768, 0.9979], ["Ge", 0.4601, 0.2812, 0.0083], ["Ge", 0.7733, 0.9798, 0.9988], ["Ge", 0.5312, 0.7457, 0.995], ["Ge", 0.7274, 0.5224, 0.0001], ["Zr", 0.0247, 0.9337, 0.6755], ["Zr", 0.8475, 0.0018, 0.8579], ["O", 0.9732, 0.3891, 0.8742], ["O", 0.0607, 0.3965, 0.5712], ["Al", 0.6367, 0.8554, 0.7797], ["Zr", 0.2501, 0.831, 0.6208], ["O", 0.7547, 0.5567, 0.6861], ["O", 0.8391, 0.5498, 0.5925], ["O", 0.1066, 0.9436, 0.6137], ["Zr", 0.7289, 0.4066, 0.7243], ["O", 0.5471, 0.19, 0.978], ["O", 0.4949, 0.5908, 0.5343], ["O", 0.1369, 0.7876, 0.6777], ["O", 0.4499, 0.6435, 0.7123], ["O", 0.1887, 0.0307, 0.8093], ["O", 0.1168, 0.378, 0.6523], ["Zr", 0.4888, 0.7371, 0.8653], ["Zr", 0.5084, 0.7283, 0.6563], ["O", 0.9129, 0.3315, 0.6275], ["O", 0.9834, 0.1533, 0.5882], ["O", 0.5501, 0.3787, 0.5265], ["O", 0.7454, 0.9479, 0.7564], ["O", 0.6673, 0.257, 0.9018], ["Zr", 0.0361, 0.5358, 0.8966], ["Al", 0.1204, 0.6419, 0.7014], ["O", 0.7784, 0.7894, 0.5163], ["Al", 0.2725, 0.1458, 0.6786], ["Zr", 0.792, 0.7189, 0.9194], ["O", 0.2458, 0.57, 0.6687], ["O", 0.3746, 0.8555, 0.671], ["O", 0.3154, 0.9532, 0.9644], ["O", 0.4114, 0.0965, 0.6533], ["O", 0.1642, 0.698, 0.5939], ["Zr", 0.814, 0.1764, 0.6215], ["Zr", 0.8818, 0.4122, 0.5587], ["O", 0.8525, 0.8467, 0.9815], ["O", 0.1938, 0.2126, 0.874], ["O", 0.2981, 0.2338, 0.5282], ["O", 0.7037, 0.432, 0.8564], ["O", 0.3871, 0.4476, 0.8401], ["O", 0.8876, 0.0534, 0.6666], ["Zr", 0.8319, 0.662, 0.644], ["Zr", 0.1589, 0.5302, 0.6084], ["Zr", 0.3842, 0.4707, 0.6926], ["Zr", 0.3534, 0.4788, 0.9025], ["O", 0.3306, 0.2806, 0.7021], ["O", 0.6403, 0.5079, 0.7758], ["O", 0.2743, 0.7925, 0.7639], ["O", 0.3799, 0.4598, 0.7583], ["Al", 0.6589, 0.4111, 0.9109], ["O", 0.9978, 0.94, 0.5104], ["O", 0.6752, 0.5916, 0.4819], ["Al", 0.4241, 0.9347, 0.9269], ["Zr", 0.2061, 0.951, 0.7552], ["O", 0.5168, 0.0485, 0.9079], ["O", 0.3387, 0.9791, 0.5793], ["O", 0.6675, 0.0818, 0.6414], ["Zr", 0.7282, 0.8508, 0.5723], ["O", 0.1272, 0.124, 0.4851], ["O", 0.9169, 0.8908, 0.818], ["O", 0.2826, 0.2621, 0.7911], ["O", 0.795, 0.0193, 0.573], ["Zr", 0.7325, 0.9812, 0.6923], ["O", 0.6897, 0.2767, 0.5911], ["O", 0.514, 0.4465, 0.922], ["O", 0.3192, 0.7697, 0.5166], ["O", 0.1547, 0.5317, 0.7461], ["O", 0.0579, 0.3717, 0.791], ["Zr", 0.5645, 0.2188, 0.6603], ["Al", 0.4645, 0.979, 0.5451], ["O", 0.2079, 0.1893, 0.6239], ["O", 0.1358, 0.1224, 0.9816], ["O", 0.6733, 0.0802, 0.8422], ["O", 0.5437, 0.3514, 0.7091], ["Al", 0.0748, 0.2731, 0.6103], ["O", 0.4996, 0.5321, 0.6429], ["O", 0.989, 0.6648, 0.7418], ["Al", 0.4957, 0.4763, 0.797], ["O", 0.5853, 0.8753, 0.8323], ["O", 0.9893, 0.2852, 0.9519], ["O", 0.5929, 0.8854, 0.6746], ["O", 0.7367, 0.733, 0.7844], ["O", 0.505, 0.861, 0.7494], ["O", 0.3477, 0.0561, 0.732], ["O", 0.3993, 0.8906, 0.8732], ["Al", 0.9206, 0.3492, 0.8169], ["O", 0.3048, 0.4703, 0.582], ["O", 0.9208, 0.4199, 0.7196], ["O", 0.6295, 0.1479, 0.4833], ["Al", 0.4622, 0.9732, 0.6997], ["Zr", 0.9725, 0.9761, 0.5714], ["Al", 0.5197, 0.01, 0.85], ["Zr", 0.4339, 0.2183, 0.7557], ["O", 0.1697, 0.5236, 0.8561], ["O", 0.8902, 0.8255, 0.6023], ["O", 0.453, 0.3001, 0.6139], ["O", 0.9735, 0.0468, 0.8987], ["O", 0.1857, 0.5018, 0.9443], ["O", 0.8535, 0.8301, 0.691], ["O", 0.7639, 0.475, 0.9472], ["O", 0.1314, 0.6273, 0.489], ["Zr", 0.687, 0.2546, 0.8314], ["Zr", 0.4714, 0.4608, 0.5836], ["O", 0.7397, 0.0553, 0.9517], ["O", 0.9719, 0.6708, 0.9494], ["O", 0.0084, 0.5809, 0.659], ["O", 0.4034, 0.7263, 0.6024], ["O", 0.4296, 0.9831, 0.4909], ["Zr", 0.2256, 0.4326, 0.7982], ["Zr", 0.747, 0.586, 0.8237], ["O", 0.7858, 0.8698, 0.8954], ["O", 0.1548, 0.0486, 0.6938], ["O", 0.5483, 0.8502, 0.552], ["O", 0.9307, 0.4863, 0.5045], ["Al", 0.4419, 0.7319, 0.5467], ["Al", 0.2713, 0.1457, 0.8304], ["Zr", 0.8948, 0.8111, 0.7603], ["O", 0.7907, 0.3127, 0.7814], ["O", 0.7378, 0.2696, 0.6801], ["Al", 0.6211, 0.1383, 0.9333], ["O", 0.5221, 0.1206, 0.5589], ["O", 0.3756, 0.6446, 0.9018], ["O", 0.0297, 0.9177, 0.7419], ["O", 0.7769, 0.2846, 0.5166], ["Al", 0.6247, 0.2351, 0.539], ["O", 0.6628, 0.6614, 0.9796], ["O", 0.4684, 0.6539, 0.8061], ["Al", 0.977, 0.4255, 0.6677], ["Zr", 0.0265, 0.2093, 0.8929], ["O", 0.6547, 0.6639, 0.8783], ["O", 0.892, 0.5092, 0.8012], ["Al", 0.4145, 0.7348, 0.7581], ["O", 0.424, 0.1059, 0.8216], ["Al", 0.9993, 0.5071, 0.7586], ["O", 0.5615, 0.103, 0.7179], ["O", 0.8883, 0.2045, 0.8439], ["O", 0.6729, 0.7287, 0.6199], ["Zr", 0.3497, 0.163, 0.5857], ["O", 0.5157, 0.8155, 0.944], ["O", 0.3503, 0.3682, 0.9783], ["O", 0.5419, 0.3097, 0.7989], ["O", 0.8879, 0.6288, 0.8745]]}, "structure_after_r2scan": {"lattice_angstrom": [[11.361, 0.0, 0.0], [0.0, 11.361, 0.0], [0.0, 0.0, 30.651]], "sites_fractional": [["Ge", 0.0367, 0.0086, 0.4588], ["Ge", 0.2464, 0.2183, 0.4709], ["Ge", 0.0221, 0.5224, 0.4623], ["Ge", 0.2439, 0.7138, 0.4659], ["Ge", 0.5251, 0.0309, 0.4497], ["Ge", 0.7489, 0.2313, 0.454], ["Ge", 0.5405, 0.4956, 0.4802], ["Ge", 0.7413, 0.7204, 0.4632], ["Ge", 0.1364, 0.3704, 0.4242], ["Ge", 0.3782, 0.1393, 0.4118], ["Ge", 0.1469, 0.8649, 0.418], ["Ge", 0.3889, 0.6025, 0.4236], ["Ge", 0.6315, 0.3793, 0.4173], ["Ge", 0.8883, 0.1116, 0.4147], ["Ge", 0.6317, 0.8664, 0.4176], ["Ge", 0.8874, 0.6295, 0.4152], ["Ge", 0.0062, 0.2537, 0.3725], ["Ge", 0.255, 0.0015, 0.37], ["Ge", 0.0072, 0.7576, 0.3701], ["Ge", 0.254, 0.4957, 0.3733], ["Ge", 0.5059, 0.2619, 0.3685], ["Ge", 0.7517, 0.9946, 0.3701], ["Ge", 0.4962, 0.7445, 0.3731], ["Ge", 0.7552, 0.5048, 0.3707], ["Ge", 0.125, 0.125, 0.3243], ["Ge", 0.375, 0.375, 0.3243], ["Ge", 0.125, 0.625, 0.3243], ["Ge", 0.375, 0.875, 0.3243], ["Ge", 0.625, 0.125, 0.3243], ["Ge", 0.875, 0.375, 0.3243], ["Ge", 0.625, 0.625, 0.3243], ["Ge", 0.875, 0.875, 0.3243], ["Ge", 0.0, 0.0, 0.278], ["Ge", 0.25, 0.25, 0.278], ["Ge", 0.0, 0.5, 0.278], ["Ge", 0.25, 0.75, 0.278], ["Ge", 0.5, 0.0, 0.278], ["Ge", 0.75, 0.25, 0.278], ["Ge", 0.5, 0.5, 0.278], ["Ge", 0.75, 0.75, 0.278], ["Ge", 0.125, 0.375, 0.2317], ["Ge", 0.375, 0.125, 0.2317], ["Ge", 0.125, 0.875, 0.2317], ["Ge", 0.375, 0.625, 0.2317], ["Ge", 0.625, 0.375, 0.2317], ["Ge", 0.875, 0.125, 0.2317], ["Ge", 0.625, 0.875, 0.2317], ["Ge", 0.875, 0.625, 0.2317], ["Ge", 0.0, 0.25, 0.1853], ["Ge", 0.25, 0.0, 0.1853], ["Ge", 0.0, 0.75, 0.1853], ["Ge", 0.25, 0.5, 0.1853], ["Ge", 0.5, 0.25, 0.1853], ["Ge", 0.75, 0.0, 0.1853], ["Ge", 0.5, 0.75, 0.1853], ["Ge", 0.75, 0.5, 0.1853], ["Ge", 0.125, 0.125, 0.139], ["Ge", 0.375, 0.375, 0.139], ["Ge", 0.125, 0.625, 0.139], ["Ge", 0.375, 0.875, 0.139], ["Ge", 0.625, 0.125, 0.139], ["Ge", 0.875, 0.375, 0.139], ["Ge", 0.625, 0.625, 0.139], ["Ge", 0.875, 0.875, 0.139], ["Ge", 0.9981, 0.9982, 0.0918], ["Ge", 0.2443, 0.2537, 0.0959], ["Ge", 0.9965, 0.5003, 0.0936], ["Ge", 0.2493, 0.7492, 0.0886], ["Ge", 0.4968, 0.0037, 0.0923], ["Ge", 0.7471, 0.2509, 0.0895], ["Ge", 0.4922, 0.5099, 0.0924], ["Ge", 0.7457, 0.7523, 0.0927], ["Ge", 0.1153, 0.3692, 0.0491], ["Ge", 0.3607, 0.1281, 0.0506], ["Ge", 0.1157, 0.8699, 0.0424], ["Ge", 0.3717, 0.6245, 0.0375], ["Ge", 0.6099, 0.3826, 0.0468], ["Ge", 0.8746, 0.1189, 0.0429], ["Ge", 0.6229, 0.8807, 0.0454], ["Ge", 0.8654, 0.6165, 0.0483], ["Ge", 0.023, 0.2267, 0.0001], ["Ge", 0.2268, 0.0196, 0.0031], ["Ge", 0.9685, 0.7464, 0.9991], ["Ge", 0.2446, 0.4705, 0.9991], ["Ge", 0.4583, 0.2757, 0.0071], ["Ge", 0.7701, 0.9728, 0.9966], ["Ge", 0.5272, 0.7425, 0.9952], ["Ge", 0.7211, 0.5177, 0.9997], ["Zr", 0.0061, 0.9115, 0.6692], ["Zr", 0.8312, 0.9868, 0.8579], ["O", 0.9608, 0.3784, 0.8718], ["O", 0.0531, 0.3938, 0.5733], ["Al", 0.625, 0.8422, 0.7777], ["Zr", 0.245, 0.8285, 0.618], ["O", 0.7402, 0.5527, 0.6833], ["O", 0.8057, 0.5357, 0.5857], ["O", 0.0945, 0.9319, 0.6094], ["Zr", 0.7215, 0.4075, 0.7229], ["O", 0.545, 0.185, 0.9762], ["O", 0.4798, 0.5789, 0.5307], ["O", 0.1335, 0.7836, 0.6768], ["O", 0.4505, 0.6299, 0.7113], ["O", 0.1795, 0.0023, 0.8016], ["O", 0.11, 0.3674, 0.6552], ["Zr", 0.4823, 0.7274, 0.8649], ["Zr", 0.5022, 0.7169, 0.6527], ["O", 0.9028, 0.327, 0.6283], ["O", 0.9746, 0.1524, 0.5874], ["O", 0.5438, 0.3689, 0.5227], ["O", 0.731, 0.9354, 0.7533], ["O", 0.6669, 0.2467, 0.901], ["Zr", 0.0285, 0.5174, 0.9001], ["Al", 0.1562, 0.6602, 0.7163], ["O", 0.7786, 0.7863, 0.5133], ["Al", 0.2661, 0.1315, 0.6752], ["Zr", 0.7874, 0.7029, 0.9205], ["O", 0.2367, 0.5652, 0.6744], ["O", 0.3669, 0.8417, 0.6694], ["O", 0.3003, 0.957, 0.9598], ["O", 0.4044, 0.0796, 0.6508], ["O", 0.1668, 0.69, 0.5938], ["Zr", 0.8024, 0.1768, 0.6232], ["Zr", 0.8704, 0.3975, 0.5572], ["O", 0.8485, 0.8393, 0.979], ["O", 0.1727, 0.1883, 0.8691], ["O", 0.2979, 0.2264, 0.5254], ["O", 0.6963, 0.4205, 0.8549], ["O", 0.3821, 0.4295, 0.8407], ["O", 0.8765, 0.0391, 0.6618], ["Zr", 0.8198, 0.6457, 0.6372], ["Zr", 0.1498, 0.5259, 0.6126], ["Zr", 0.3848, 0.4641, 0.6928], ["Zr", 0.3488, 0.4682, 0.9041], ["O", 0.3455, 0.2585, 0.6991], ["O", 0.6285, 0.4982, 0.777], ["O", 0.2535, 0.7543, 0.7504], ["O", 0.3725, 0.4409, 0.7586], ["Al", 0.6561, 0.401, 0.9103], ["O", 0.9874, 0.9484, 0.5083], ["O", 0.666, 0.5907, 0.4792], ["Al", 0.4142, 0.9283, 0.926], ["Zr", 0.1917, 0.932, 0.7456], ["O", 0.5063, 0.0426, 0.9061], ["O", 0.3348, 0.9739, 0.5753], ["O", 0.6539, 0.0839, 0.6421], ["Zr", 0.7196, 0.8441, 0.5688], ["O", 0.1246, 0.124, 0.4796], ["O", 0.9036, 0.8855, 0.815], ["O", 0.2651, 0.2407, 0.7888], ["O", 0.7813, 0.0118, 0.5711], ["Zr", 0.7225, 0.9711, 0.6896], ["O", 0.7081, 0.2726, 0.5812], ["O", 0.5115, 0.4359, 0.9212], ["O", 0.3131, 0.7653, 0.5131], ["O", 0.1564, 0.5291, 0.7541], ["O", 0.0494, 0.3625, 0.7892], ["Zr", 0.5448, 0.2123, 0.6659], ["Al", 0.4593, 0.9721, 0.5404], ["O", 0.2062, 0.1845, 0.6212], ["O", 0.1286, 0.1238, 0.9793], ["O", 0.6609, 0.07, 0.841], ["O", 0.5432, 0.3651, 0.7046], ["Al", 0.0704, 0.2688, 0.6104], ["O", 0.4874, 0.5281, 0.6388], ["O", 0.9975, 0.6645, 0.7412], ["Al", 0.4891, 0.4494, 0.7972], ["O", 0.5787, 0.8653, 0.8306], ["O", 0.9891, 0.2917, 0.9498], ["O", 0.5827, 0.8776, 0.673], ["O", 0.7276, 0.7208, 0.782], ["O", 0.4893, 0.8486, 0.7487], ["O", 0.3349, 0.0373, 0.7292], ["O", 0.3926, 0.8819, 0.872], ["Al", 0.9124, 0.3439, 0.8147], ["O", 0.2947, 0.4536, 0.586], ["O", 0.9149, 0.4257, 0.7187], ["O", 0.6262, 0.14, 0.4775], ["Al", 0.4521, 0.9599, 0.6973], ["Zr", 0.9591, 0.9791, 0.5692], ["Al", 0.5086, 0.9974, 0.8491], ["Zr", 0.4196, 0.193, 0.7593], ["O", 0.163, 0.5008, 0.8596], ["O", 0.8801, 0.8188, 0.6015], ["O", 0.4617, 0.2866, 0.611], ["O", 0.9554, 0.039, 0.8983], ["O", 0.1836, 0.4955, 0.9458], ["O", 0.8421, 0.8182, 0.6888], ["O", 0.7586, 0.4724, 0.946], ["O", 0.1245, 0.6248, 0.4853], ["Zr", 0.6865, 0.2436, 0.8307], ["Zr", 0.4608, 0.4503, 0.5807], ["O", 0.73, 0.0389, 0.948], ["O", 0.9673, 0.661, 0.9495], ["O", 0.9833, 0.5665, 0.6461], ["O", 0.3998, 0.7263, 0.5988], ["O", 0.421, 0.9798, 0.4865], ["Zr", 0.2179, 0.4159, 0.8006], ["Zr", 0.7395, 0.5775, 0.8239], ["O", 0.7785, 0.8502, 0.8931], ["O", 0.1466, 0.0332, 0.688], ["O", 0.5427, 0.8417, 0.5452], ["O", 0.9278, 0.4738, 0.5034], ["Al", 0.4349, 0.7236, 0.5429], ["Al", 0.2499, 0.1198, 0.8266], ["Zr", 0.8852, 0.8021, 0.7579], ["O", 0.7839, 0.3082, 0.7797], ["O", 0.7262, 0.2651, 0.6801], ["Al", 0.614, 0.1286, 0.9316], ["O", 0.5207, 0.1129, 0.5537], ["O", 0.371, 0.6332, 0.9009], ["O", 0.0131, 0.9135, 0.7367], ["O", 0.7747, 0.2785, 0.5081], ["Al", 0.6249, 0.2276, 0.5333], ["O", 0.6554, 0.6553, 0.9781], ["O", 0.4519, 0.6507, 0.8061], ["Al", 0.9693, 0.4206, 0.6668], ["Zr", 0.0108, 0.2, 0.8919], ["O", 0.6474, 0.6527, 0.8775], ["O", 0.8855, 0.5073, 0.7991], ["Al", 0.4056, 0.7182, 0.7561], ["O", 0.4069, 0.0868, 0.8191], ["Al", 0.9982, 0.5058, 0.7584], ["O", 0.5466, 0.0921, 0.7195], ["O", 0.8756, 0.1955, 0.8417], ["O", 0.659, 0.7239, 0.6156], ["Zr", 0.3501, 0.156, 0.583], ["O", 0.5042, 0.8101, 0.9442], ["O", 0.3479, 0.3622, 0.9769], ["O", 0.5358, 0.2893, 0.7967], ["O", 0.8812, 0.6114, 0.8757]]}, "definitions": "The barrier for holes is the channel's valence edge less the insulator's, and that for electrons is the insulator's conduction edge less the channel's. By our own rule, the glass's valence edge passes over one filled level for every 20 anions, which in oxides usually puts it 0.2 to 0.7 eV under the highest, and with nitrogen can put it further. Its conduction edge passes over up to as many empty levels that are spread over fewer than ten atoms.", "run_times": ["r²SCAN and HSE06 on the channel's crystal in our DFT code (8 atoms): 44 s on 16 vCPUs (Intel Xeon).", "melt, quench and vibrations of the glass with PET-MAD, 6 runs (112 atoms): 2,454 to 3,212 s each on 4 vCPUs (AMD EPYC).", "r²SCAN relaxation of the glass in our DFT code, 6 runs (112 atoms): 98 to 473 s each on 16 vCPUs (AMD EPYC, Intel Xeon).", "levels of the glass in our DFT code, once with HSE06 and twice with dielectric-dependent PBE0, 6 runs (112 atoms): 279 to 484 s each on 16 vCPUs (AMD EPYC, Intel Xeon).", "melt and quench of the insulator on the channel with PET-MAD, 10 runs (230 atoms): 677 to 2,663 s each on 16 vCPUs (AMD EPYC, Intel Xeon).", "r²SCAN relaxation of the stack in our DFT code, 10 runs (230 atoms): 258 to 443 s each on 16 vCPUs (AMD EPYC, Intel Xeon)."]}